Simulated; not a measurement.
{"formula": "Cd2Nb2O7", "space_group": "Ima2", "property": "band gap", "method": {"name": "HSE06, without phonons or spin–orbit coupling, but for the values that name the coupling", "program": "dft", "known_error": "In our tests on 25 oxides of early transition metals to which it gave 2 to 4 eV, HSE06 missed the measured gap, mostly an edge of absorption, by 0.4 eV on average, and was usually too wide."}, "notes": ["HSE06's band edges were sought on its k-mesh, at points where the ground state's bands lie at or near their edges, and where its own levels pointed to a narrower gap. So a place that symmetry doesn't fix is usually taken from those bands, and is only rough.", "Coordinates of k are in the reciprocal axes of the conventional cell."], "values": {"band_gap_eV": 3.56, "gap_type": "indirect", "valence_top_at": "near k = (0.46, 0.06, 0.04)", "conduction_bottom_at": "Γ", "least_direct_gap_eV": 4.0, "least_direct_gap_at": "Γ", "band_gap_with_spin_orbit_eV": 3.55}, "structure": {"cell": {"a": 7.332, "b": 10.405, "c": 7.381}, "sites": [["Cd", "4a", 0, 0, 0], ["Cd", "4b", 0.25, 0.2437, 0.2443], ["Nb", "4a", 0, 0, 0.4999], ["Nb", "4b", 0.25, 0.7437, 0.7538], ["O", "4b", 0.25, 0.0668, 0.4789], ["O", "4b", 0.25, 0.1256, 0.9878], ["O", "4b", 0.25, 0.6802, 0.4856], ["O", "8c", 0.0542, 0.6244, 0.7892], ["O", "8c", 0.0589, 0.6268, 0.1746]], "relaxed_in": "r²SCAN", "starting_structure": "a calculated one from the Materials Project"}, "ground_state": {"method": "r²SCAN", "program": "dft", "energy_above_hull_meV_per_atom": 11, "band_gap_eV": 2.58, "magnetic_order": "none"}, "notes_on_the_results": {"notes": ["The gap with spin–orbit coupling is HSE06's, less the 0.01 eV that the coupling takes from the gap in r²SCAN on this structure."]}, "run_times": {"this_property": ["HSE06 single point with band energies (22 atoms, 45 k-points, bands at 6 k-points): 56 s on 16 vCPUs (AMD EPYC).", "r²SCAN+SOC single point with band energies (22 atoms, 45 k-points, with a search for the band edges over many further k-points): 75 s on 16 vCPUs (AMD EPYC).", "Together these used 35 vCPU-minutes.", "Of these, the runs added for a study of the band edges with spin–orbit coupling (methods run: r²SCAN+SOC) used 20 vCPU-minutes.", "A calculation may also rest on runs that weren't added for it."]}}